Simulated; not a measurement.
{"formula": "C2H6AlBr3Te", "space_group": "Pbcm", "property": "electric field gradients and quadrupole couplings", "method": {"name": "r²SCAN+rVV10", "program": "dft", "known_error": "In our tests on 74 crystals, 83 quadrupole couplings of various elements lay typically 10% from the measured ones, and within 25% four times in five, though small ones can be far off."}, "notes": ["The gradients are for atoms at rest. Vzz is the tensor's principal value of largest size. A coupling is the size of eQVzz/h, for the isotope's tabulated quadrupole moment Q (Stone, IAEA, INDC(NDS)-0833, 2021). A site's number counts its element's sites in the structure's order.", "Spin–orbit coupling is left out, which can move the gradients at and beside Te. In our tests it moved some heavy elements' by next to nothing, and Bi's in Bi₂Se₃ by over half.", "Our tests had no ²H. Where water or a CH₃, NH₃ or NH₄ group turns, a measured coupling is an average, and can be far smaller.", "The remaining notes are on the crystal's structure and ground state.", "In a crystal of molecules, the gap in r²SCAN+rVV10 was typically 35 to 45% narrower than by G₀W₀ in our tests."], "values": {"sites": {"Al": {"Vzz_1e21_V_per_m2": 0.89, "asymmetry": 0.24, "isotope": "27Al", "quadrupole_coupling_size_MHz": 3.15, "highest_NQR_line_MHz": 0.935}, "C": {"Vzz_1e21_V_per_m2": 2.86, "asymmetry": 0.07}, "H1": {"Vzz_1e21_V_per_m2": 2.83, "asymmetry": 0.02, "isotope": "2H", "quadrupole_coupling_size_MHz": 0.196, "highest_NQR_line_MHz": 0.147}, "H2": {"Vzz_1e21_V_per_m2": 2.8, "asymmetry": 0.02, "isotope": "2H", "quadrupole_coupling_size_MHz": 0.194, "highest_NQR_line_MHz": 0.146}, "H3": {"Vzz_1e21_V_per_m2": 2.81, "asymmetry": 0.02, "isotope": "2H", "quadrupole_coupling_size_MHz": 0.195, "highest_NQR_line_MHz": 0.147}, "Te": {"Vzz_1e21_V_per_m2": -50.9, "asymmetry": 0.6}, "Br1": {"Vzz_1e21_V_per_m2": 27.0, "asymmetry": 0.18, "Vzz_axis": "towards a neighbouring Al", "isotope": "79Br", "quadrupole_coupling_size_MHz": 201, "highest_NQR_line_MHz": 101}, "Br2": {"Vzz_1e21_V_per_m2": 28.1, "asymmetry": 0.04, "Vzz_axis": "towards a neighbouring Al", "isotope": "79Br", "quadrupole_coupling_size_MHz": 210, "highest_NQR_line_MHz": 105}}}, "structure": {"cell": {"a": 6.525, "b": 13.326, "c": 10.545}, "sites": [["Al", "4d", 0.0405, 0.0536, 0.25], ["C", "8e", 0.3461, 0.6464, 0.6046], ["H", "8e", 0.2685, 0.6434, 0.5135], ["H", "8e", 0.4311, 0.7161, 0.6161], ["H", "8e", 0.4442, 0.5813, 0.6173], ["Te", "4d", 0.1181, 0.8547, 0.25], ["Br", "4d", 0.3097, 0.5721, 0.25], ["Br", "8e", 0.1822, 0.1179, 0.0677]], "relaxed_in": "r²SCAN+rVV10", "starting_structure": "a measured one from the Crystallography Open Database"}, "ground_state": {"method": "r²SCAN+rVV10", "program": "dft", "energy_above_hull_meV_per_atom": 56, "magnetic_order": "none"}, "notes_on_the_results": {"notes": ["By Löwdin's projections, Br1's p orbital along the axis of Vzz holds 1.63 electrons, and the two across it 1.90 each on average; Br2's p orbital along the axis of Vzz holds 1.63 electrons, and the two across it 1.90 each on average. These counts move charge from anions to cations, so they compare only between sites with like neighbours, and to about 0.03 electron. In our tests such counts followed large changes of a gradient, but not always those of about 10%."]}, "run_times": {"this_property": ["r²SCAN+rVV10 single point with electric field gradients (52 atoms, 54 k-points): 33 s on 16 vCPUs (Intel Xeon).", "r²SCAN+rVV10 single point (52 atoms, 54 k-points): 46 s on 16 vCPUs (Intel Xeon).", "Together these used 21 vCPU-minutes."]}}